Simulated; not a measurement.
{"formula": "LaRuZnGa2", "space_group": "P4/mmm", "property": "electric field gradients and quadrupole couplings", "method": {"name": "r²SCAN", "program": "dft", "known_error": "In our tests on 74 crystals, 83 quadrupole couplings of various elements lay typically 10% from the measured ones, and within 25% four times in five, though small ones can be far off."}, "notes": ["The gradients are for atoms at rest. Vzz is the tensor's principal value of largest size. A coupling is the size of eQVzz/h, for the isotope's tabulated quadrupole moment Q (Stone, IAEA, INDC(NDS)-0833, 2021)."], "caution": "Some of these results are doubtful; see the notes after them.", "values": {"sites": {"La": {"Vzz_1e21_V_per_m2": 1.44, "asymmetry": 0.0, "isotope": "139La", "quadrupole_coupling_size_MHz": 7.15, "highest_NQR_line_MHz": 1.53}, "Ru": {"Vzz_1e21_V_per_m2": -0.61, "asymmetry": 0.0, "isotope": "101Ru", "quadrupole_coupling_size_MHz": 6.83, "highest_NQR_line_MHz": 2.05}, "Zn": {"Vzz_1e21_V_per_m2": -12.0, "asymmetry": 0.0, "isotope": "67Zn", "quadrupole_coupling_size_MHz": 35.3, "highest_NQR_line_MHz": 10.6}, "Ga": {"Vzz_1e21_V_per_m2": -17.3, "asymmetry": 0.18, "Vzz_axis": "at right angles to c (towards a neighbouring Ru)", "isotope": "69Ga", "quadrupole_coupling_size_MHz": 71.6, "highest_NQR_line_MHz": 36.0}}}, "structure": {"cell": {"a": 4.708, "c": 4.784}, "sites": [["La", "1a", 0, 0, 0], ["Ru", "1d", 0.5, 0.5, 0.5], ["Zn", "1c", 0.5, 0.5, 0], ["Ga", "2e", 0, 0.5, 0.5]], "relaxed_in": "r²SCAN", "starting_structure": "a calculated one from the Alexandria database"}, "ground_state": {"method": "r²SCAN", "program": "dft", "energy_above_hull_meV_per_atom": 86, "magnetic_order": "none"}, "notes_on_the_results": {"notes": ["By Löwdin's projections, Ga's p orbital along the axis of Vzz holds 0.87 electrons, and the two across it 0.67 each on average. These counts move charge from anions to cations, so they compare only between sites with like neighbours, and to about 0.03 electron. In our tests an imbalance of under 0.2 electron followed the gradient poorly.", "At La, Ru and Zn, a coarser mesh of k-points may change the gradient by up to a quarter, or by 0.04 × 10²¹ V/m² where it is small."]}, "run_times": {"this_property": ["r²SCAN single point with electric field gradients, 2 runs (5 atoms): 38 s (1,764 k-points) and 63 s (3,718 k-points) on 4 vCPUs (Intel Xeon).", "r²SCAN single point (5 atoms, 864 k-points): 11 s on 4 vCPUs (AMD EPYC).", "Together these used 7.5 vCPU-minutes."]}}